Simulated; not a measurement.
{"formula": "Pt2SbTe", "space_group": "R3m", "property": "plasma frequency and Fermi velocity", "method": {"name": "r²SCAN+rVV10", "program": "The DFT code and BoltzTraP2 26.3.1", "known_error": "In our tests on 28 metals, its plasma frequencies missed the measured ones by 13% in the median and were mostly too high, most of all in the magnets Fe and FeSn, at 1.7 and 2.6 times the measured."}, "notes": ["BoltzTraP2 interpolated the bands from 266 irreducible k-points. The sums over the Fermi surface are at 300 K, without spin–orbit coupling. The plasma frequency is Drude's, unscreened. All electrons are taken to have one mean free path λ, which isn't calculated. Correlations that make electrons heavier are left out."], "values": {"plasma_frequency_eV": 6.53, "rms_fermi_velocity_1e5_m_per_s": 9.49, "resistivity_times_mean_free_path_1e-16_ohm_m2": 11.4, "lowest_plasma_frequency_eV": 4.89, "highest_plasma_frequency_eV": 7.21, "resistivity_times_mean_free_path_along_best_axis_1e-16_ohm_m2": 9.49, "resistivity_times_mean_free_path_along_worst_axis_1e-16_ohm_m2": 19.4}, "structure": {"cell": {"a": 3.958, "c": 19.856}, "sites": [["Pt", "3a", 0, 0, 0], ["Pt", "3a", 0, 0, 0.2588], ["Sb", "3a", 0, 0, 0.5308], ["Te", "3a", 0, 0, 0.7305]], "relaxed_in": "r²SCAN+rVV10", "starting_structure": "a calculated one from the Alexandria database"}, "ground_state": {"method": "r²SCAN+rVV10", "program": "dft", "energy_above_hull_meV_per_atom": 78, "magnetic_order": "none"}, "notes_on_the_results": {"notes": ["The plasma frequency is 7.21 eV in the ab plane and 4.89 along c, with a root mean square of 6.53. On their own k-mesh, these sums have 0.41 states per eV and atom at the Fermi level.", "The resistivity times λ is 9.49 × 10⁻¹⁶ Ω m² in the ab plane and 19.4 along c, with a harmonic mean of 11.4."]}, "run_times": {"this_property": ["r²SCAN+rVV10 single point with band energies, 3 runs (4 atoms, 500 k-points): from 17 s (bands at 320 k-points) to 28 s (bands at 266 k-points) on 4 vCPUs, summing to 64 s.", "BoltzTraP2, band interpolation and Boltzmann transport, 2 runs (4 atoms, 4 bands): 10 s (266 irreducible k-points) and 11 s (98 irreducible k-points) on 4 vCPUs (Intel Xeon).", "Together these used 5.7 vCPU-minutes."]}}